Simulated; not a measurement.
{"material": "amorphous Ta₀.₉Ge₀.₁O₂.₄₅ on Si", "family": "amorphous insulators on silicon, germanium and other cubic channels", "design": {"channel": "Si", "host": "Ta", "guest": "Ge", "share": 0.1, "nitrogen": 0}, "what": "one periodic stack of amorphous Ta₀.₉Ge₀.₁O₂.₄₅ and Si(001), with two interfaces", "formula": "Ta28Ge3O92Si88", "method": "A stack is periodic, with two abrupt interfaces on Si(001), and has no native oxide, interlayer, hydrogen or fixed charge. The insulator has just enough extra anions to take the electrons of the faces' cut bonds. The insulator was melted and quenched between the faces by the learned potential PET-MAD, with every mass set to 25 u, under restraints that keep the channel whole, its back bonds free of anions, the anions apart and the film unpolarised. Then r²SCAN relaxed it for up to about eight steps at one k-point, with the channel's inner planes held, and lined up the two sides by the potentials at their atoms. The insulator's edges are medians over 6 cells of the glass alone, which PET-MAD quenched and r²SCAN relaxed. They are from PBE0 with 1/ε∞ of exact exchange, in one snapshot of PET-MAD's zero-point and 300 K vibrations. The channel's edges are HSE06's at r²SCAN's lattice, with the valence edge raised as spin–orbit coupling raises r²SCAN's. The code is our DFT code, but for the channel's lattice and spin–orbit shift and the glass's ε∞, which are VASP's.", "check_against_measurements": {"summary": "This method failed its check, against internal photoemission from one group on 12 channels and photoemission from seven groups on silicon. Between channels, a change in the insulator's conduction edge over the channel's valence edge was 0.68 eV off (root mean square), where 0.5 was allowed and predicting no change gives 0.70. A change of insulator was 0.69 eV off for electrons, against 0.64, and 0.87 for holes, against 0.92. Without silica, both were about twice as far off as predicting no change. Against internal photoemission, the conduction edges of insulators other than silica lay 0.5 eV too low on silicon, on average, and 0.5 eV too high on germanium. Barriers for holes were 0.7 eV too high on average, and Al₂O₃'s and HfO₂'s on silicon 0.9 to 2.3 eV too high. Nine of the alloy channels weren't compared, SiGe among them. The channel's gap, which the barrier for electrons subtracts, is unchecked, as are the density, the permittivity and the bonds.", "properties": {}}, "caveats": ["The potential feels no long-range field, and it sets where the ions near the interface end up, and so the interface's dipole. Melting eight pairs again in r²SCAN moved their mean barriers by up to 0.7 eV, and the standard errors leave that out.", "A stack has a gap if r²SCAN gives it over 0.3 eV at its one k-point. The others are averaged in, and the mean is unsound if they are the majority.", "By our own rule, a cell is partly crystallised if its cations' strongest Bragg peak is over half a perfect crystal's. Glassy ones have 0.15 to 0.4 of it, and some lie between.", "The hybrid's gaps of these glasses can miss those of real films by about 2 eV either way. Silica's is 9.9 eV against a measured 8.9 (Afanas'ev and Stesmans, 2000)."], "against_photoemission": "This very pair wasn't compared. In the check's Ta₂O₅ on Si, the barrier for holes is 0.53 eV above one group's measured value. This design may miss by another amount.", "this_stack": {"electron_barrier_ev": null, "hole_barrier_ev": null, "r2scan_gap_at_one_k_point_ev": 0.069}, "mean_of_all_stacks": {"electron_barrier_ev": null, "hole_barrier_ev": null, "percent_with_a_gap": 10.0}, "partly_crystallised": false, "strongest_bragg_peak_of_the_cations": 0.314, "mean_atom_of_the_channel_faces": {"bonds_to_insulator_anions": 2.125, "bonds_to_insulator_cations": 0.0, "bonds_along_the_face": 0.0, "share_with_under_four_bonds": 0.0}, "largest_force_left_ev_angstrom": 0.133, "quench_ps": 13.8, "structure_from_learned_potential": {"lattice_angstrom": [[10.88, 0.0, 0.0], [0.0, 10.88, 0.0], [0.0, 0.0, 31.825]], "sites_fractional": [["Si", 0.0125, 0.0291, 0.4259], ["Si", 0.2181, 0.2413, 0.4251], ["Si", 0.976, 0.4902, 0.4175], ["Si", 0.2661, 0.7635, 0.4339], ["Si", 0.4722, 0.9775, 0.4264], ["Si", 0.7701, 0.2824, 0.4279], ["Si", 0.5296, 0.5142, 0.4298], ["Si", 0.7412, 0.7202, 0.4298], ["Si", 0.1247, 0.3812, 0.3804], ["Si", 0.372, 0.1305, 0.3866], ["Si", 0.1231, 0.8725, 0.3885], ["Si", 0.3758, 0.6229, 0.3891], ["Si", 0.6259, 0.3773, 0.3832], ["Si", 0.8682, 0.1309, 0.3846], ["Si", 0.631, 0.8745, 0.3893], ["Si", 0.867, 0.6292, 0.3782], ["Si", 0.9974, 0.2503, 0.3409], ["Si", 0.247, 0.9997, 0.3436], ["Si", 0.0027, 0.7548, 0.3419], ["Si", 0.2563, 0.5052, 0.3421], ["Si", 0.4993, 0.2499, 0.3428], ["Si", 0.7481, 0.9993, 0.3434], ["Si", 0.5023, 0.7488, 0.3447], ["Si", 0.7462, 0.4981, 0.339], ["Si", 0.125, 0.125, 0.2991], ["Si", 0.375, 0.375, 0.2991], ["Si", 0.125, 0.625, 0.2991], ["Si", 0.375, 0.875, 0.2991], ["Si", 0.625, 0.125, 0.2991], ["Si", 0.875, 0.375, 0.2991], ["Si", 0.625, 0.625, 0.2991], ["Si", 0.875, 0.875, 0.2991], ["Si", 0.0, 0.0, 0.2564], ["Si", 0.25, 0.25, 0.2564], ["Si", 0.0, 0.5, 0.2564], ["Si", 0.25, 0.75, 0.2564], ["Si", 0.5, 0.0, 0.2564], ["Si", 0.75, 0.25, 0.2564], ["Si", 0.5, 0.5, 0.2564], ["Si", 0.75, 0.75, 0.2564], ["Si", 0.125, 0.375, 0.2137], ["Si", 0.375, 0.125, 0.2137], ["Si", 0.125, 0.875, 0.2137], ["Si", 0.375, 0.625, 0.2137], ["Si", 0.625, 0.375, 0.2137], ["Si", 0.875, 0.125, 0.2137], ["Si", 0.625, 0.875, 0.2137], ["Si", 0.875, 0.625, 0.2137], ["Si", 0.0, 0.25, 0.1709], ["Si", 0.25, 0.0, 0.1709], ["Si", 0.0, 0.75, 0.1709], ["Si", 0.25, 0.5, 0.1709], ["Si", 0.5, 0.25, 0.1709], ["Si", 0.75, 0.0, 0.1709], ["Si", 0.5, 0.75, 0.1709], ["Si", 0.75, 0.5, 0.1709], ["Si", 0.125, 0.125, 0.1282], ["Si", 0.375, 0.375, 0.1282], ["Si", 0.125, 0.625, 0.1282], ["Si", 0.375, 0.875, 0.1282], ["Si", 0.625, 0.125, 0.1282], ["Si", 0.875, 0.375, 0.1282], ["Si", 0.625, 0.625, 0.1282], ["Si", 0.875, 0.875, 0.1282], ["Si", 0.9966, 0.001, 0.0863], ["Si", 0.2523, 0.2528, 0.0832], ["Si", 0.9979, 0.4994, 0.0859], ["Si", 0.2533, 0.7513, 0.084], ["Si", 0.4916, 0.0077, 0.0851], ["Si", 0.7487, 0.2523, 0.084], ["Si", 0.4965, 0.5008, 0.0847], ["Si", 0.748, 0.7543, 0.086], ["Si", 0.118, 0.374, 0.0415], ["Si", 0.3818, 0.1362, 0.0373], ["Si", 0.1236, 0.8805, 0.0445], ["Si", 0.3789, 0.6288, 0.0387], ["Si", 0.6118, 0.3698, 0.043], ["Si", 0.8719, 0.1185, 0.0415], ["Si", 0.6254, 0.8894, 0.0473], ["Si", 0.8767, 0.6304, 0.0447], ["Si", 0.0198, 0.2187, 0.9996], ["Si", 0.2299, 0.0186, 0.0013], ["Si", 0.0176, 0.7409, 0.0016], ["Si", 0.2177, 0.526, 0.0015], ["Si", 0.515, 0.1972, 0.9765], ["Si", 0.7256, 0.0135, 0.9989], ["Si", 0.5082, 0.6891, 0.9804], ["Si", 0.7227, 0.523, 0.0094], ["O", 0.7339, 0.037, 0.5268], ["O", 0.9829, 0.6938, 0.5478], ["Ta", 0.3481, 0.7012, 0.8449], ["O", 0.5827, 0.9681, 0.8863], ["O", 0.3702, 0.8744, 0.4366], ["O", 0.5268, 0.4398, 0.4743], ["Ta", 0.9989, 0.4476, 0.7482], ["O", 0.0157, 0.5304, 0.9228], ["O", 0.3615, 0.3861, 0.7517], ["O", 0.1994, 0.8329, 0.8335], ["Ta", 0.6019, 0.0495, 0.7153], ["O", 0.1546, 0.378, 0.6564], ["O", 0.6686, 0.2169, 0.72], ["O", 0.0744, 0.1009, 0.8818], ["Ta", 0.5612, 0.0438, 0.5281], ["O", 0.3447, 0.6131, 0.7884], ["Ge", 0.0294, 0.7976, 0.8223], ["Ta", 0.3758, 0.0443, 0.6279], ["O", 0.0715, 0.3002, 0.7317], ["O", 0.1223, 0.1296, 0.434], ["O", 0.2051, 0.5975, 0.8653], ["O", 0.367, 0.7858, 0.896], ["O", 0.9634, 0.2557, 0.9524], ["O", 0.2402, 0.4692, 0.9545], ["O", 0.7299, 0.8621, 0.6093], ["O", 0.0282, 0.0746, 0.702], ["Ta", 0.957, 0.2249, 0.8947], ["O", 0.127, 0.1209, 0.986], ["O", 0.0603, 0.5039, 0.7949], ["O", 0.7631, 0.6733, 0.5638], ["O", 0.8446, 0.889, 0.8787], ["O", 0.5945, 0.4027, 0.7777], ["O", 0.5129, 0.0324, 0.4725], ["O", 0.3437, 0.8657, 0.641], ["Ta", 0.6351, 0.3722, 0.5184], ["O", 0.2297, 0.3149, 0.4709], ["O", 0.5003, 0.4401, 0.5561], ["O", 0.3838, 0.5066, 0.6323], ["O", 0.4277, 0.2549, 0.8219], ["O", 0.9523, 0.9278, 0.5572], ["O", 0.0023, 0.5733, 0.459], ["Ta", 0.9033, 0.5966, 0.5074], ["O", 0.4262, 0.2291, 0.6203], ["O", 0.852, 0.3762, 0.8804], ["Ta", 0.1754, 0.0184, 0.8413], ["Ta", 0.4745, 0.4505, 0.9076], ["O", 0.4332, 0.0239, 0.5728], ["O", 0.0837, 0.3374, 0.8731], ["O", 0.7156, 0.3577, 0.5739], ["O", 0.2751, 0.1742, 0.7126], ["O", 0.9735, 0.7893, 0.9548], ["O", 0.3293, 0.382, 0.8878], ["O", 0.7677, 0.999, 0.704], ["O", 0.817, 0.7232, 0.4743], ["Ta", 0.8989, 0.7858, 0.5937], ["O", 0.7672, 0.1449, 0.6349], ["O", 0.2196, 0.7048, 0.4749], ["O", 0.4816, 0.1237, 0.7544], ["O", 0.9486, 0.6697, 0.6313], ["Ta", 0.1745, 0.4635, 0.898], ["O", 0.0281, 0.5536, 0.7015], ["O", 0.0721, 0.1643, 0.5203], ["O", 0.5123, 0.0432, 0.6663], ["O", 0.8249, 0.4364, 0.7517], ["Ta", 0.063, 0.5261, 0.6442], ["O", 0.6066, 0.3832, 0.8741], ["Ge", 0.8387, 0.8198, 0.9275], ["Ta", 0.8914, 0.0514, 0.6652], ["O", 0.763, 0.4922, 0.5075], ["O", 0.5602, 0.4807, 0.702], ["O", 0.5597, 0.8947, 0.7375], ["O", 0.5504, 0.2133, 0.5323], ["O", 0.5101, 0.3277, 0.9509], ["O", 0.4502, 0.8209, 0.8167], ["O", 0.5059, 0.8264, 0.9614], ["Ta", 0.6258, 0.764, 0.5793], ["O", 0.6978, 0.8856, 0.809], ["O", 0.7816, 0.4586, 0.9658], ["O", 0.5646, 0.8544, 0.5358], ["O", 0.5839, 0.6554, 0.7667], ["O", 0.5033, 0.6977, 0.6135], ["O", 0.9416, 0.0111, 0.4707], ["Ta", 0.3557, 0.6866, 0.6476], ["O", 0.4591, 0.577, 0.8635], ["O", 0.3155, 0.0129, 0.8763], ["O", 0.3809, 0.6488, 0.7036], ["O", 0.7638, 0.926, 0.9592], ["Ta", 0.7166, 0.9972, 0.8552], ["O", 0.2249, 0.1289, 0.7993], ["Ta", 0.911, 0.0642, 0.5278], ["O", 0.8896, 0.1983, 0.5642], ["Ta", 0.3921, 0.3788, 0.5953], ["O", 0.9443, 0.9155, 0.6359], ["O", 0.7851, 0.6709, 0.9107], ["O", 0.9584, 0.4326, 0.6095], ["Ta", 0.8343, 0.2972, 0.6114], ["O", 0.4743, 0.5829, 0.9459], ["O", 0.98, 0.2072, 0.6433], ["Ta", 0.3429, 0.217, 0.7648], ["Ta", 0.4514, 0.5449, 0.7495], ["O", 0.2413, 0.3593, 0.5649], ["O", 0.2189, 0.1075, 0.6364], ["O", 0.7755, 0.3825, 0.6645], ["Ta", 0.1272, 0.2098, 0.6803], ["O", 0.8863, 0.3773, 0.4324], ["O", 0.1232, 0.6392, 0.9923], ["O", 0.2774, 0.9426, 0.9605], ["O", 0.0103, 0.4352, 0.5213], ["Ge", 0.5754, 0.8083, 0.7836], ["Ta", 0.1321, 0.3211, 0.5205], ["Ta", 0.413, 0.9392, 0.9219], ["O", 0.6481, 0.6472, 0.9936], ["Ta", 0.5878, 0.2952, 0.8233], ["O", 0.6537, 0.1378, 0.9831], ["Ta", 0.6942, 0.3844, 0.7156], ["Ta", 0.8521, 0.5105, 0.9163], ["O", 0.0216, 0.9616, 0.8154], ["O", 0.6249, 0.6284, 0.4372], ["O", 0.1941, 0.6406, 0.6309], ["O", 0.4555, 0.0983, 0.9443], ["O", 0.8218, 0.1276, 0.8825], ["O", 0.7161, 0.2644, 0.4753], ["O", 0.6728, 0.1451, 0.8205]]}, "structure_after_r2scan": {"lattice_angstrom": [[10.88, 0.0, 0.0], [0.0, 10.88, 0.0], [0.0, 0.0, 31.825]], "sites_fractional": [["Si", 0.0167, 0.0238, 0.4247], ["Si", 0.2202, 0.2354, 0.4244], ["Si", 0.9769, 0.4838, 0.417], ["Si", 0.2675, 0.7597, 0.4343], ["Si", 0.4723, 0.9722, 0.4267], ["Si", 0.7729, 0.2772, 0.4267], ["Si", 0.5331, 0.5096, 0.4297], ["Si", 0.7419, 0.7141, 0.4302], ["Si", 0.1272, 0.3776, 0.3805], ["Si", 0.3744, 0.1261, 0.3867], ["Si", 0.126, 0.8682, 0.3885], ["Si", 0.377, 0.6191, 0.3903], ["Si", 0.6279, 0.3737, 0.3832], ["Si", 0.8704, 0.1257, 0.3845], ["Si", 0.6319, 0.8708, 0.3902], ["Si", 0.8685, 0.6255, 0.3787], ["Si", 0.9972, 0.2491, 0.3409], ["Si", 0.2465, 0.998, 0.3434], ["Si", 0.0022, 0.7536, 0.3419], ["Si", 0.2566, 0.5048, 0.3421], ["Si", 0.4989, 0.2484, 0.3426], ["Si", 0.747, 0.997, 0.3433], ["Si", 0.5018, 0.7459, 0.345], ["Si", 0.7461, 0.4973, 0.339], ["Si", 0.125, 0.125, 0.2991], ["Si", 0.375, 0.375, 0.2991], ["Si", 0.125, 0.625, 0.2991], ["Si", 0.375, 0.875, 0.2991], ["Si", 0.625, 0.125, 0.2991], ["Si", 0.875, 0.375, 0.2991], ["Si", 0.625, 0.625, 0.2991], ["Si", 0.875, 0.875, 0.2991], ["Si", 0.0, 0.0, 0.2564], ["Si", 0.25, 0.25, 0.2564], ["Si", 0.0, 0.5, 0.2564], ["Si", 0.25, 0.75, 0.2564], ["Si", 0.5, 0.0, 0.2564], ["Si", 0.75, 0.25, 0.2564], ["Si", 0.5, 0.5, 0.2564], ["Si", 0.75, 0.75, 0.2564], ["Si", 0.125, 0.375, 0.2137], ["Si", 0.375, 0.125, 0.2137], ["Si", 0.125, 0.875, 0.2137], ["Si", 0.375, 0.625, 0.2137], ["Si", 0.625, 0.375, 0.2137], ["Si", 0.875, 0.125, 0.2137], ["Si", 0.625, 0.875, 0.2137], ["Si", 0.875, 0.625, 0.2137], ["Si", 0.0, 0.25, 0.1709], ["Si", 0.25, 0.0, 0.1709], ["Si", 0.0, 0.75, 0.1709], ["Si", 0.25, 0.5, 0.1709], ["Si", 0.5, 0.25, 0.1709], ["Si", 0.75, 0.0, 0.1709], ["Si", 0.5, 0.75, 0.1709], ["Si", 0.75, 0.5, 0.1709], ["Si", 0.125, 0.125, 0.1282], ["Si", 0.375, 0.375, 0.1282], ["Si", 0.125, 0.625, 0.1282], ["Si", 0.375, 0.875, 0.1282], ["Si", 0.625, 0.125, 0.1282], ["Si", 0.875, 0.375, 0.1282], ["Si", 0.625, 0.625, 0.1282], ["Si", 0.875, 0.875, 0.1282], ["Si", 0.9971, 0.0005, 0.0862], ["Si", 0.2523, 0.2518, 0.0823], ["Si", 0.0044, 0.4947, 0.0851], ["Si", 0.2544, 0.7486, 0.0842], ["Si", 0.4913, 0.0041, 0.0859], ["Si", 0.7476, 0.2542, 0.084], ["Si", 0.4991, 0.4983, 0.0852], ["Si", 0.7532, 0.7488, 0.0867], ["Si", 0.1231, 0.3722, 0.0372], ["Si", 0.3767, 0.1244, 0.0385], ["Si", 0.1209, 0.8741, 0.0454], ["Si", 0.3798, 0.6236, 0.0392], ["Si", 0.6047, 0.3618, 0.042], ["Si", 0.8741, 0.1218, 0.0418], ["Si", 0.6333, 0.8893, 0.0505], ["Si", 0.8817, 0.626, 0.0454], ["Si", 0.0228, 0.2124, 0.9974], ["Si", 0.2277, 0.007, 0.0023], ["Si", 0.0205, 0.735, 0.002], ["Si", 0.2262, 0.5267, 0.9977], ["Si", 0.5056, 0.1824, 0.9816], ["Si", 0.7275, 0.0139, 0.0011], ["Si", 0.5113, 0.6769, 0.9815], ["Si", 0.7223, 0.5188, 0.0146], ["O", 0.7416, 0.0206, 0.5248], ["O", 0.9892, 0.6827, 0.5482], ["Ta", 0.3494, 0.6883, 0.8445], ["O", 0.5782, 0.9528, 0.8871], ["O", 0.3696, 0.8725, 0.4395], ["O", 0.5318, 0.4319, 0.4744], ["Ta", 0.0347, 0.4143, 0.7463], ["O", 0.0157, 0.5148, 0.9275], ["O", 0.3782, 0.3769, 0.7384], ["O", 0.2127, 0.8239, 0.8258], ["Ta", 0.6014, 0.0419, 0.7163], ["O", 0.1536, 0.3577, 0.6538], ["O", 0.6749, 0.2065, 0.7228], ["O", 0.0805, 0.1151, 0.8739], ["Ta", 0.5705, 0.0312, 0.5277], ["O", 0.3711, 0.5929, 0.7879], ["Ge", 0.0509, 0.7866, 0.8092], ["Ta", 0.3821, 0.0331, 0.6287], ["O", 0.1402, 0.2774, 0.7335], ["O", 0.1227, 0.1263, 0.4352], ["O", 0.1897, 0.5966, 0.8605], ["O", 0.3592, 0.7748, 0.895], ["O", 0.9694, 0.2422, 0.9486], ["O", 0.2618, 0.4849, 0.9484], ["O", 0.7289, 0.8467, 0.6059], ["O", 0.0298, 0.0757, 0.7008], ["Ta", 0.9527, 0.2244, 0.8902], ["O", 0.1291, 0.112, 0.9858], ["O", 0.0956, 0.4926, 0.7884], ["O", 0.7704, 0.659, 0.5624], ["O", 0.8357, 0.8855, 0.8817], ["O", 0.5988, 0.3974, 0.7799], ["O", 0.5172, 0.0288, 0.4727], ["O", 0.3489, 0.8536, 0.6425], ["Ta", 0.6395, 0.3617, 0.517], ["O", 0.2341, 0.3067, 0.4708], ["O", 0.5053, 0.4303, 0.5549], ["O", 0.3884, 0.4911, 0.6316], ["O", 0.3963, 0.2626, 0.8111], ["O", 0.9562, 0.9168, 0.5589], ["O", 0.0061, 0.5661, 0.4589], ["Ta", 0.9081, 0.5872, 0.5068], ["O", 0.4256, 0.2147, 0.6196], ["O", 0.8323, 0.3748, 0.8855], ["Ta", 0.1811, 0.0123, 0.8376], ["Ta", 0.4404, 0.4307, 0.9141], ["O", 0.4532, 0.0046, 0.5763], ["O", 0.0572, 0.3515, 0.8651], ["O", 0.7153, 0.3516, 0.5764], ["O", 0.2972, 0.1406, 0.6972], ["O", 0.9728, 0.789, 0.9563], ["O", 0.2991, 0.3582, 0.8871], ["O", 0.771, 0.9927, 0.7053], ["O", 0.8181, 0.7138, 0.4753], ["Ta", 0.8997, 0.7715, 0.5928], ["O", 0.7689, 0.1322, 0.634], ["O", 0.2199, 0.7023, 0.4756], ["O", 0.4724, 0.124, 0.749], ["O", 0.9501, 0.6544, 0.6314], ["Ta", 0.1608, 0.4625, 0.893], ["O", 0.0319, 0.5252, 0.7001], ["O", 0.0765, 0.1537, 0.5227], ["O", 0.5232, 0.0295, 0.6656], ["O", 0.863, 0.3895, 0.7555], ["Ta", 0.0634, 0.5126, 0.6422], ["O", 0.5609, 0.3535, 0.8766], ["Ge", 0.8347, 0.8162, 0.9302], ["Ta", 0.8907, 0.0395, 0.6646], ["O", 0.769, 0.4786, 0.5083], ["O", 0.6014, 0.4777, 0.7032], ["O", 0.5583, 0.8914, 0.7406], ["O", 0.5611, 0.2006, 0.5345], ["O", 0.4781, 0.3091, 0.9553], ["O", 0.4679, 0.7981, 0.82], ["O", 0.5037, 0.8129, 0.9611], ["Ta", 0.6271, 0.7472, 0.575], ["O", 0.7058, 0.8787, 0.8085], ["O", 0.7863, 0.45, 0.9722], ["O", 0.5721, 0.8396, 0.5315], ["O", 0.6038, 0.6491, 0.7638], ["O", 0.5035, 0.6852, 0.6101], ["O", 0.95, 0.9992, 0.4705], ["Ta", 0.3618, 0.6745, 0.6462], ["O", 0.4338, 0.5562, 0.8685], ["O", 0.3117, 0.0026, 0.8764], ["O", 0.3999, 0.6366, 0.7014], ["O", 0.7623, 0.9257, 0.9615], ["Ta", 0.7099, 0.9885, 0.8552], ["O", 0.2309, 0.1029, 0.7914], ["Ta", 0.9191, 0.0505, 0.5268], ["O", 0.882, 0.1898, 0.5601], ["Ta", 0.3987, 0.3661, 0.5939], ["O", 0.9384, 0.8974, 0.638], ["O", 0.7829, 0.6654, 0.9158], ["O", 0.9622, 0.4185, 0.6068], ["Ta", 0.8379, 0.2831, 0.609], ["O", 0.4965, 0.5645, 0.9477], ["O", 0.9885, 0.1828, 0.6357], ["Ta", 0.3254, 0.2142, 0.7528], ["Ta", 0.4732, 0.5308, 0.7466], ["O", 0.2468, 0.3485, 0.5646], ["O", 0.2149, 0.0846, 0.6269], ["O", 0.8043, 0.3564, 0.6681], ["Ta", 0.1388, 0.186, 0.6707], ["O", 0.8874, 0.3728, 0.434], ["O", 0.1299, 0.6393, 0.9901], ["O", 0.2746, 0.9297, 0.9613], ["O", 0.016, 0.4252, 0.5209], ["Ge", 0.5859, 0.7958, 0.7839], ["Ta", 0.1373, 0.311, 0.5201], ["Ta", 0.4102, 0.9273, 0.9228], ["O", 0.6508, 0.6465, 0.9986], ["Ta", 0.5572, 0.2847, 0.8227], ["O", 0.6499, 0.1343, 0.9855], ["Ta", 0.7224, 0.3678, 0.7188], ["Ta", 0.8484, 0.5047, 0.9221], ["O", 0.0238, 0.9468, 0.8177], ["O", 0.6246, 0.6249, 0.4399], ["O", 0.1982, 0.6241, 0.6318], ["O", 0.4589, 0.0789, 0.9471], ["O", 0.8236, 0.1241, 0.8744], ["O", 0.7175, 0.2544, 0.4742], ["O", 0.6383, 0.1319, 0.8229]]}, "definitions": "The barrier for holes is the channel's valence edge less the insulator's, and that for electrons is the insulator's conduction edge less the channel's. By our own rule, the glass's valence edge passes over one filled level for every 20 anions, which in oxides usually puts it 0.2 to 0.7 eV under the highest, and with nitrogen can put it further. Its conduction edge passes over up to as many empty levels that are spread over fewer than ten atoms.", "notes_on_the_results": {"why_null": "Most of this design's stacks have no gap, so charge can cross their interfaces and pin the line-up. The mean barriers are left null, as are those of each stack with no gap."}, "run_times": ["r²SCAN and HSE06 on the channel's crystal in our DFT code (8 atoms): 26 s on 16 vCPUs (Intel Xeon).", "melt, quench and vibrations of the glass with PET-MAD, 6 runs (100 atoms): 2,168 to 2,248 s each on 4 vCPUs (AMD EPYC).", "r²SCAN relaxation of the glass in our DFT code, 6 runs (100 atoms): 132 to 803 s each on 16 vCPUs (AMD EPYC, Intel Xeon).", "levels of the glass in our DFT code, once with HSE06 and twice with dielectric-dependent PBE0, 6 runs (100 atoms): 270 to 568 s each on 16 vCPUs (AMD EPYC, Intel Xeon).", "melt and quench of the insulator on the channel with PET-MAD, 10 runs (211 atoms): 641 to 1,062 s each on 16 vCPUs (AMD EPYC, Intel Xeon).", "r²SCAN relaxation of the stack in our DFT code, 10 runs (211 atoms): 128 to 222 s each on 16 vCPUs (AMD EPYC, Intel Xeon)."]}